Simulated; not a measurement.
{"formula": "KCu(SO4)2", "space_group": "P-1", "property": "electric field gradients and quadrupole couplings", "method": {"name": "r²SCAN", "program": "dft", "known_error": "In our tests on 74 crystals, 83 quadrupole couplings of various elements lay typically 10% from the measured ones, and within 25% four times in five, though small ones can be far off."}, "notes": ["The gradients are for atoms at rest. Vzz is the tensor's principal value of largest size. A coupling is the size of eQVzz/h, for the isotope's tabulated quadrupole moment Q (Stone, IAEA, INDC(NDS)-0833, 2021). A site's number counts its element's sites in the structure's order.", "The remaining notes are on the crystal's structure and ground state.", "In our tests on oxides and fluorides of Cu or Ag that is beyond divalent, the gap in r²SCAN was typically 45 to 65% narrower than HSE06's, which may itself be too wide."], "caution": "Some of these results are doubtful; see the notes after them.", "values": {"sites": {"K": {"Vzz_1e21_V_per_m2": -2.25, "asymmetry": 0.27, "isotope": "39K", "quadrupole_coupling_size_MHz": 3.28, "highest_NQR_line_MHz": 1.66}, "Cu": {"Vzz_1e21_V_per_m2": -16.9, "asymmetry": 0.01, "Vzz_axis": "at 79° to its shortest bond (to O)", "isotope": "63Cu", "quadrupole_coupling_size_MHz": 89.8, "highest_NQR_line_MHz": 44.9}, "S": {"Vzz_1e21_V_per_m2": -3.93, "asymmetry": 0.8, "isotope": "33S", "quadrupole_coupling_size_MHz": 6.6, "highest_NQR_line_MHz": 3.63}, "O1": {"Vzz_1e21_V_per_m2": 14.9, "asymmetry": 0.65, "isotope": "17O", "quadrupole_coupling_size_MHz": 9.21, "highest_NQR_line_MHz": 2.58}, "O2": {"Vzz_1e21_V_per_m2": 14.2, "asymmetry": 0.93, "isotope": "17O", "quadrupole_coupling_size_MHz": 8.77, "highest_NQR_line_MHz": 2.35}, "O3": {"Vzz_1e21_V_per_m2": 12.0, "asymmetry": 0.2, "isotope": "17O", "quadrupole_coupling_size_MHz": 7.4, "highest_NQR_line_MHz": 2.2}, "O4": {"Vzz_1e21_V_per_m2": 12.0, "asymmetry": 0.28, "isotope": "17O", "quadrupole_coupling_size_MHz": 7.44, "highest_NQR_line_MHz": 2.2}}}, "structure": {"cell": {"a": 4.354, "b": 4.973, "c": 8.186, "alpha": 78.26, "beta": 85.47, "gamma": 68.83}, "sites": [["K", "1a", 0, 0, 0], ["Cu", "1b", 0, 0, 0.5], ["S", "2i", 0.3992, 0.3545, 0.2877], ["O", "2i", 0.2019, 0.272, 0.436], ["O", "2i", 0.2492, 0.866, 0.6933], ["O", "2i", 0.2921, 0.3297, 0.13], ["O", "2i", 0.3863, 0.6465, 0.2973]], "relaxed_in": "r²SCAN", "starting_structure": "a calculated one from the Alexandria database"}, "ground_state": {"method": "r²SCAN", "program": "dft", "energy_above_hull_meV_per_atom": 35, "magnetic_order": "none"}, "notes_on_the_results": {"notes": ["By Löwdin's projections, Cu's d orbitals hold 9.15 electrons, and dxy + dx²−y² − (dxz + dyz)/2 − dz² is −0.72, with z along the axis of Vzz. These counts move charge from anions to cations, so they compare only between sites with like neighbours, and to about 0.03 electron. A positive imbalance makes Vzz more positive, but uneven p orbitals, which aren't counted, often outweigh it.", "Where the asymmetry is near 1, Vzz's sign and axis say little."]}, "run_times": {"this_property": ["r²SCAN single point with electric field gradients (12 atoms, 252 k-points): 9 s on 16 vCPUs (Intel Xeon).", "r²SCAN single point (12 atoms, 252 k-points): 7 s on 16 vCPUs (AMD EPYC).", "Together these used 4.3 vCPU-minutes."]}}